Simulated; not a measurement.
{"formula": "CrNiAs2", "space_group": "Pnnm", "property": "surface energy and work function", "of": {"face": "(1 0 0)", "terminations": ["As, with CrNi at 1.19 Å, As at 2.41 Å, As at 2.62 Å, CrNi at 3.85 Å, As at 5.06 Å, As at 5.26 Å, CrNi at 6.50 Å, As at 7.69 Å and As at 7.97 Å beneath it as cut", "As, with CrNi at 1.23 Å, As at 2.40 Å, As at 2.68 Å, CrNi at 3.88 Å and As at 5.11 Å beneath it as cut"]}, "method": {"name": "r²SCAN on a slab", "program": "dft", "known_error": "In our r²SCAN tests on four faces of Fe and Ni, work functions were 0.25 to 1.0 eV too low, and Fe's mean surface energy matched measurement; other magnets' are untested."}, "notes": ["The slab was started in the crystal's magnetic order, and no other was tried at the face.", "The surface stress is rough: in our test on one face of a metal, it went from 0.8 to 1.9 N/m with the mesh and the thickness.", "The moments are sizes, for each element's outermost atoms, however deep those lie. Each is within a sphere whose radius is about 0.4 of its atom's shortest bond, so a change in that bond at the face changes the value by that alone.", "The cut breaks 17.1 Cr–As (2.54 to 2.55 Å), 8.6 Cr–Ni (2.66 Å) and 8.6 Ni–As (2.55 to 2.72 Å) bonds per nm², for the two new faces together.", "The slab's two sides differ, so its energy and stress are their means, and any pair of numbers is in the order of the terminations.", "The slab is bare and stoichiometric. A learned potential (PET-OMat) chose its cut and starting positions, from which r²SCAN relaxed it, with its middle held. A reconstruction may have been missed, and no other thickness was tried.", "The remaining notes are on the crystal's structure and ground state.", "The crystal's relaxation began in space group Pmn2_1 with 8 atoms in the primitive cell, and ended within 0.03 Å of the higher symmetry of space group Pnnm.", "r²SCAN puts the magnetic metals Cr, Fe and Co too low in energy beside many of their compounds, so one that has been made can seem unstable, most of all where that element is among its competing phases.", "r²SCAN can give a metal moments that are too large, or that the real one lacks, and can choose the wrong order."], "caution": "The crystal's structure or ground state is in some doubt; see the notes after the results.", "values": {"mean_surface_energy_J_per_m2": 1.35, "work_function_eV": [4.86, 4.88], "mean_tensile_surface_stress_averaged_over_directions_N_per_m": 1.2, "outer_atoms_move_out_from_slab_middle_A": [{"As": 0.19}, {"As": 0.14}], "moment_within_spheres_of_topmost_atoms_μB": [{"Cr": 3.25}, {"Cr": 3.28}], "their_moment_within_spheres_in_the_crystal_μB": [{"Cr": 2.73}, {"Cr": 2.73}]}, "structure": {"cell": {"a": 5.305, "b": 6.39, "c": 3.655}, "sites": [["Cr", "2a", 0, 0, 0], ["Ni", "2d", 0, 0.5, 0.5], ["As", "4g", 0.2281, 0.3402, 0]], "relaxed_in": "r²SCAN", "starting_structure": "a calculated one from the Open Quantum Materials Database", "slab": {"atoms": 32, "thickness_A": 10.6, "surface_cell": {"a": 3.66, "b": 12.78, "gamma": 90.0}}}, "ground_state": {"method": "r²SCAN", "program": "dft", "energy_above_hull_meV_per_atom": 57, "magnetic_order": "antiferromagnetic"}, "notes_on_the_results": {"notes": ["Another cut of this face gives 1.52 J/m², as the mean of its two sides.", "The remaining notes are on the crystal's structure and ground state.", "In its magnetic order, a distortion shifts atoms by up to 0.09 Å, which is averaged out in the structure that is given."]}, "run_times": {"this_property": ["The learned potential PET-OMat, first guess at the structure, which DFT may not use (32 atoms): 24 s on 4 vCPUs (Intel Xeon).", "The learned potential PET-OMat, screening and relaxations of candidate slabs, 3 runs (at most 96 atoms): from 61 s (1 face) to 2.7 min (5 faces) on 16 vCPUs, summing to 5.5 min.", "r²SCAN relaxation in a fixed cell, 5 runs (spin-polarised, cell with vacuum): from 75 s (32 atoms, 30 k-points, 7 steps) to 12 min (96 atoms, 20 k-points, 10 steps) on 16 vCPUs (AMD EPYC), summing to 22 min.", "r²SCAN relaxation in a fixed cell (96 atoms, 20 k-points, spin-polarised, cell with vacuum, 9 steps): 13 min on 32 vCPUs (AMD EPYC).", "r²SCAN single point, 9 runs (spin-polarised): from 81 s (32 atoms, 75 k-points, cell with vacuum) to 12 min (96 atoms, 30 k-points, cell with vacuum) on 16 vCPUs (AMD EPYC), summing to 36 min.", "Together these used 24 vCPU-hours.", "These runs were for 6 cuts of its faces together."]}}